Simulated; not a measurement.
{"formula": "Zr13In3", "space_group": "Amm2", "property": "relaxed structure and formation energy", "method": {"name": "r²SCAN", "program": "dft", "known_error": "On alloys and other crystals with few anions or none in our tests, it missed measured formation enthalpies by 0.05 eV per atom and volumes by 1.5% on average. Its competing phases and elements may have used any of our builds. Put on one zero, their energies agreed within 0.13 meV per atom in nine of ten, but about one magnetic run in fifty ended in another state."}, "notes": ["A learned potential took the relaxation's first steps, and DFT finished it. No distortion of lower symmetry was looked for, except any that an order of spins or orbitals brings, so the crystal may be unstable against one.", "The hull is built from a list of measured and predicted phases of these elements, in the same method. Most of those were relaxed by a learned potential and then loosely by DFT, which in a few left the potential's cell as it was.", "In our tests the cohesive energies of 22 transition metals missed by 0.4 eV per atom on average, and a compound carries its elements' errors in proportion.", "The states at the Fermi level are averaged over about 0.1 eV.", "A label such as Zr1 counts that element's sites, in the structure's order.", "The formation energy is relative to ω-Zr (lower in r²SCAN than its usual form) and tetragonal In.", "Our list of phases has no other structure of this formula, so none was compared."], "values": {"formation_energy_eV_per_atom": -0.138, "energy_above_hull_meV_per_atom": 86, "cohesive_energy_eV_per_atom": 5.21, "band_gap_eV": 0.0, "states_at_fermi_level_per_eV_per_atom": 1.01, "unenhanced_sommerfeld_coefficient_mJ_per_K2_per_mol_of_atoms": 2.39, "density_g_per_cm3": 6.96, "volume_Å3_per_atom": 22.83, "magnetic_order": "none", "dimensions_of_bonding": 3, "is_polar": true, "nearest_neighbours_Å": {"Zr–Zr": 3.08, "Zr–In": 3.12}, "neighbours": {"Zr1, Zr2, Zr3 and Zr5": "10 Zr at 3.08 to 3.27 Å and 2 In at 3.12 to 3.19 Å [cuboctahedron]", "Zr4": "11 Zr at 3.08 to 3.27 Å and 1 In at 3.17 Å [cuboctahedron]", "Zr6": "8 Zr at 3.10 to 3.27 Å and 4 In (1 at 3.18, 2 at 3.19 and 1 at 3.32 Å) [cuboctahedron]", "Zr7": "9 Zr at 3.10 to 3.27 Å and 3 In (1 at 3.13, 1 at 3.23 and 1 at 3.28 Å) [cuboctahedron]", "In1": "10 Zr at 3.13 to 3.32 Å and 2 In at 3.18 Å [cuboctahedron]", "In2": "11 Zr at 3.12 to 3.28 Å and 1 In at 3.18 Å [cuboctahedron]"}, "lowest_mixture_of_other_formulas": [{"formula": "Zr3In", "space_group": "Pm-3m", "share_of_atoms": 0.75, "formation_energy_eV_per_atom": -0.298, "structure_is_from": "the Materials Project"}, {"formula": "Zr", "share_of_atoms": 0.25}], "energy_above_that_mixture_meV_per_atom": 86}, "structure": {"cell": {"a": 8.634, "b": 9.174, "c": 9.224}, "sites": [["Zr", "2a", 0, 0, 0.0017], ["Zr", "2a", 0, 0, 0.497], ["Zr", "2b", 0.5, 0, 0.5], ["Zr", "4c", 0.243, 0, 0.2469], ["Zr", "4d", 0, 0.2455, 0.7507], ["Zr", "4e", 0.5, 0.244, 0.2465], ["Zr", "8f", 0.2548, 0.2512, 0.0006], ["In", "2b", 0.5, 0, 0.0012], ["In", "4c", 0.2505, 0, 0.7481]], "relaxed_in": "r²SCAN", "before_relaxation": {"source": "a calculated one from the Alexandria database", "space_group": "Amm2", "cell": {"a": 8.586, "b": 9.189, "c": 9.268}, "sites": [["Zr", "2a", 0, 0, 0], ["Zr", "2a", 0, 0, 0.4961], ["Zr", "2b", 0.5, 0, 0.4984], ["Zr", "4c", 0.2431, 0, 0.2473], ["Zr", "4d", 0, 0.2449, 0.7511], ["Zr", "4e", 0.5, 0.2454, 0.2473], ["Zr", "8f", 0.254, 0.25, 0.0001], ["In", "2b", 0.5, 0, 0.002], ["In", "4c", 0.2509, 0, 0.7472]]}}, "notes_on_the_results": {"notes": ["No lower state came from starting with parallel or opposed spins."]}, "run_times": {"relaxation_and_ground_state": ["The learned potential PET-MAD, first guess at the structure, which DFT may not use (16 atoms): 15 s on 4 vCPUs (Intel Xeon).", "r²SCAN single point, 2 runs (16 atoms): 23 s (108 k-points, light settings) and 35 s (32 k-points, spin-polarised) on 4 vCPUs.", "r²SCAN single point, 22 runs (16 atoms): from 14 s to 63 s (both of those: 108 k-points, spin-polarised, light settings) on 16 vCPUs, summing to 12 min.", "r²SCAN relaxation (16 atoms, 108 k-points, 8 steps): 26 s on 16 vCPUs (Intel Xeon).", "r²SCAN single point with band energies (16 atoms, 144 k-points, bands at 111 k-points): 55 s on 16 vCPUs (Intel Xeon).", "Together these used 3.6 vCPU-hours."]}}